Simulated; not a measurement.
{"material": "amorphous SiO₂/largely crystalline HfO₂ with an oxide layer of 50% Dy and 50% Pa", "family": "dipole layers between amorphous silica and largely crystalline hafnia", "design": {"dopant": "Dy", "codopant": "Pa", "share": 50}, "added_cations_1e14_per_cm2": {"Dy": 3.63, "Pa": 3.63}, "method": "Learned potentials made this structure. NEP89 quenched the two films, and PET-MAD relaxed them, and then, with every mass set to 25 u, melted the middle of the stack at 5000 K, held it at 3200 K for 4.5 ps, cooled it to 1400 K in 9 ps and then to 100 K, and relaxed it. r²SCAN in our DFT code at 500 eV (PAW, Γ point, dipole correction) then relaxed it for up to 12 steps, towards 0.12 eV/Å. Atoms tagged 0 stayed where the potentials put them, and those tagged 2 moved as one body. The undoped stacks' and crystalline oxides' values were calculated beforehand in our DFT code, with the same PAW files. A threshold shift is the vacuum step of a blank, which is the same stack with a layer of HfO₂, less this stack's. The learned potential is poor for open 4f shells, so it melted Y in place of Dy, and only the DFT relaxation tells the two apart. There Dy is trivalent, with its 4f electrons held in the core, so their levels are left out of the gap.", "check_against_measurements": "This method missed its check: for six elements, differences between mean shifts were 0.32 V off, where 0.25 was allowed and predicting no change gives 0.44. That supports a large change's direction, and not its size. The other quantities are unchecked. Measured with Dy alone, in other stacks: about −0.25 V from a 1 nm cap, of which an unknown share reached the interface (Van Elshocht et al., Journal of Vacuum Science and Technology B 27, 209, 2009). No measured shift was compared for Pa.", "limits": "There is no silicon channel, gate metal or fixed charge, and the layer was put at the interface by hand. The potentials have no explicit long-range electrostatics. PET-MAD's energies favour large dipoles more than r²SCAN's do, so it probably exaggerates differences between layers. The slab's free faces can set its gap. The melt's height is fixed by an assumed volume for each oxide, which the added thickness mostly repeats.", "note": "This is one small glass. Its step scatters from glass to glass by 0.6 to 1.2 V, depending on the layer, so only the mean of many is a prediction. A state's shares are as our DFT code divides it among the atoms, and another division would give other shares.", "caution": "Some of these results are doubtful; see the notes after them.", "zero_of_the_shifts": "The blank only adds HfO₂ to HfO₂, which should shift nothing, yet its vacuum step lies 0.26 ± 0.05 V from that of the stack with no layer, for an unknown cause. So the zero of these shifts is unsure by about that much, and those from the blank were mostly more negative than the measured ones. This layer's mean shift is negative from the blank and positive from the stack with no layer, so the calculation doesn't show which way it moves a threshold.", "threshold_shift_of_all_cells_V": {"mean": -0.192, "standard_error": 0.068, "cells": 128, "mean_from_the_stack_with_no_layer": 0.073}, "r2SCAN": {"vacuum_step_hafnia_less_silica_eV": -1.759, "slab_gap_eV": 3.1, "highest_filled_state_shares": {"O": 0.95, "Si": 0.03, "Hf": 0.0, "Dy": 0.02, "Pa": 0.0}, "lowest_empty_state_shares": {"O": 0.11, "Si": 0.0, "Hf": 0.01, "Dy": 0.0, "Pa": 0.87}, "threshold_shift_V": 0.119, "largest_force_left_eV_per_angstrom": 0.109, "dopants": {"Dy": {"effective_coordination_number": 5.24, "oxygen_bond_angstrom": 2.255, "share_of_its_oxygens_on_Si": 0.33, "share_of_its_oxygens_on_Hf": 0.71}, "Pa": {"effective_coordination_number": 5.27, "oxygen_bond_angstrom": 2.168, "share_of_its_oxygens_on_Si": 0.13, "share_of_its_oxygens_on_Hf": 0.83}}, "Si_O_Si_bridges": 41, "oxygens_on_one_Si": 14, "O_O_bonds": 0}, "HSE06_on_that_structure": {"vacuum_step_hafnia_less_silica_eV": -1.911, "slab_gap_eV": 4.595}, "structure_from_the_learned_potentials": {"cell_angstrom": [10.5, 10.5, 30.0], "elements": "O O Si O Si O Si O O O O Si O Si O O Si O O O O O O Si O O O O Si O O O Si Si Si O O Si O O Si O Si O O Si Si O O Si O Si Si O Si Si O O O O O O O O O O O Si O O Si Si O O Hf Hf O O O Hf Hf O O O O Hf Hf O Hf O Hf Hf O O O O O O O Hf Hf O O O O O O O O O Hf Hf O O O Hf Hf O O Hf O Hf O O O O Hf O Hf Hf O Hf Hf O O O O O Hf O Hf O O O Dy O O O O O O O O O O Pa O Dy Pa Pa O O Dy Dy Pa O O O", "tags": "000011001110110101010000001100001000010110110011101011110100011001001010111221221112122122212111212211112111122112121222212221112221122212121221111111111111111111111111", "positions_angstrom": [[2.664, 7.051, 7.7], [5.564, 3.476, 8.171], [6.219, 0.589, 7.201], [2.446, 10.055, 9.111], [5.314, 2.61, 11.57], [6.667, 10.127, 10.59], [6.163, 3.412, 6.67], [1.375, 8.033, 5.667], [4.559, 1.347, 12.299], [7.593, 7.055, 10.564], [10.477, 10.079, 10.364], [8.824, 4.387, 7.488], [6.071, 3.315, 12.804], [6.384, 4.842, 13.169], [7.292, 1.156, 8.313], [1.552, 6.095, 11.703], [5.41, 6.345, 6.177], [4.048, 7.015, 10.07], [6.736, 7.254, 5.868], [2.731, 4.535, 16.55], [0.376, 8.959, 7.918], [8.032, 5.595, 8.168], [9.531, 3.603, 8.729], [0.558, 3.048, 8.751], [3.46, 4.846, 8.749], [6.916, 9.828, 6.466], [5.137, 5.73, 12.639], [6.349, 2.167, 10.468], [0.179, 8.973, 6.32], [4.008, 6.889, 5.483], [3.392, 2.081, 8.771], [5.607, 4.732, 5.853], [0.893, 2.879, 11.946], [7.649, 8.38, 6.658], [3.836, 6.4, 8.626], [9.908, 4.815, 6.348], [5.872, 1.86, 6.204], [9.636, 0.469, 11.465], [5.21, 6.528, 7.776], [1.355, 8.063, 10.293], [7.013, 0.902, 18.633], [7.77, 8.082, 8.269], [8.107, 6.777, 12.072], [9.922, 6.59, 9.579], [9.162, 8.438, 6.021], [3.307, 0.58, 8.149], [8.339, 6.845, 9.142], [8.696, 10.212, 12.528], [0.201, 1.435, 12.198], [0.934, 4.253, 6.242], [0.16, 4.05, 12.754], [4.21, 3.451, 9.035], [7.271, 0.962, 9.93], [4.039, 2.46, 14.667], [1.007, 9.362, 9.369], [3.36, 1.793, 13.406], [0.987, 2.714, 5.621], [4.374, 3.592, 10.675], [1.383, 4.032, 7.772], [1.86, 5.415, 5.609], [4.829, 0.07, 7.897], [1.03, 3.076, 10.296], [8.74, 1.363, 10.454], [2.594, 0.757, 6.694], [7.766, 3.491, 6.689], [1.86, 2.1, 16.749], [0.278, 0.039, 5.813], [2.464, 6.873, 6.08], [9.766, 7.001, 12.104], [0.528, 1.597, 8.002], [0.39, 6.911, 10.859], [1.073, 1.298, 6.472], [2.19, 8.057, 19.659], [10.116, 6.987, 20.862], [3.719, 5.119, 20.219], [2.407, 8.716, 24.096], [0.936, 8.719, 22.703], [10.172, 10.362, 20.882], [8.907, 8.727, 22.496], [2.409, 1.714, 24.096], [3.858, 8.87, 20.302], [9.336, 6.471, 15.102], [9.807, 5.245, 18.734], [1.261, 10.467, 24.517], [7.807, 10.493, 19.792], [2.408, 5.212, 24.094], [10.324, 3.465, 22.981], [8.211, 2.066, 18.591], [7.661, 5.217, 24.08], [3.706, 6.964, 24.466], [5.071, 6.966, 22.991], [4.117, 1.684, 20.288], [3.704, 10.465, 24.471], [4.257, 5.731, 18.36], [5.078, 9.56, 14.661], [5.657, 1.657, 19.058], [8.908, 1.716, 22.498], [2.408, 2.8, 12.563], [0.939, 5.214, 22.698], [5.068, 10.466, 22.993], [3.343, 6.474, 16.513], [0.643, 9.924, 16.779], [7.178, 4.754, 19.332], [7.68, 6.315, 17.156], [3.653, 8.72, 22.51], [2.889, 6.594, 14.48], [4.678, 6.904, 20.767], [4.766, 3.55, 20.917], [5.418, 7.331, 16.355], [6.183, 8.717, 22.697], [5.072, 3.465, 22.99], [8.707, 5.366, 20.428], [9.753, 3.504, 20.836], [6.185, 1.714, 22.704], [7.622, 7.214, 20.283], [10.326, 6.966, 22.979], [0.768, 6.899, 19.114], [8.958, 6.969, 24.449], [6.515, 10.464, 24.515], [7.66, 8.717, 24.082], [8.911, 5.218, 22.496], [3.577, 6.602, 11.893], [1.261, 3.466, 24.517], [8.956, 10.469, 24.459], [3.657, 1.713, 22.51], [1.28, 6.738, 17.122], [5.107, 9.516, 16.718], [8.133, 8.77, 15.712], [7.662, 1.715, 24.086], [10.323, 10.469, 22.983], [3.705, 3.462, 24.466], [7.199, 7.004, 15.309], [9.446, 1.618, 20.204], [6.185, 5.217, 22.696], [6.516, 3.47, 24.512], [1.263, 6.963, 24.512], [3.117, 2.999, 18.976], [8.956, 3.468, 24.452], [8.875, 8.78, 20.334], [3.657, 5.212, 22.51], [1.884, 0.481, 17.885], [0.939, 1.717, 22.701], [6.517, 6.968, 24.51], [4.978, 10.449, 20.972], [6.608, 9.769, 12.662], [2.526, 0.459, 13.798], [7.782, 5.24, 12.406], [3.814, 0.5, 17.114], [6.334, 3.363, 16.834], [9.768, 8.279, 18.589], [1.794, 5.197, 19.716], [6.725, 0.086, 17.29], [10.005, 3.728, 16.599], [3.747, 8.434, 12.447], [7.322, 7.685, 13.173], [10.081, 8.242, 16.184], [3.14, 8.544, 16.437], [0.54, 5.819, 13.82], [2.866, 8.972, 14.308], [1.195, 3.72, 17.906], [5.028, 8.741, 18.681], [0.793, 8.246, 14.354], [4.206, 2.702, 16.721], [6.129, 6.816, 18.681], [8.056, 4.146, 17.347], [0.496, 1.742, 18.941], [2.8, 0.178, 19.691], [6.654, 5.146, 14.724]]}, "structure_after_r2SCAN": {"cell_angstrom": [10.5, 10.5, 30.0], "elements": "O O Si O Si O Si O O O O Si O Si O O Si O O O O O O Si O O O O Si O O O Si Si Si O O Si O O Si O Si O O Si Si O O Si O Si Si O Si Si O O O O O O O O O O O Si O O Si Si O O Hf Hf O O O Hf Hf O O O O Hf Hf O Hf O Hf Hf O O O O O O O Hf Hf O O O O O O O O O Hf Hf O O O Hf Hf O O Hf O Hf O O O O Hf O Hf Hf O Hf Hf O O O O O Hf O Hf O O O Dy O O O O O O O O O O Pa O Dy Pa Pa O O Dy Dy Pa O O O", "tags": "000011001110110101010000001100001000010110110011101011110100011001001010111221221112122122212111212211112111122112121222212221112221122212121221111111111111111111111111", "positions_angstrom": [[2.664, 7.051, 7.7], [5.564, 3.476, 8.171], [6.219, 0.589, 7.201], [2.446, 10.055, 9.111], [5.257, 2.564, 11.524], [6.75, 10.041, 10.596], [6.163, 3.412, 6.67], [1.375, 8.033, 5.667], [4.358, 1.406, 12.216], [7.602, 7.003, 10.48], [10.447, 10.206, 10.276], [8.824, 4.387, 7.488], [6.21, 3.128, 12.709], [6.553, 4.643, 13.102], [7.292, 1.156, 8.313], [1.572, 6.036, 11.614], [5.41, 6.345, 6.177], [4.022, 6.899, 10.12], [6.736, 7.254, 5.868], [2.494, 4.587, 16.261], [0.376, 8.959, 7.918], [8.032, 5.595, 8.168], [9.531, 3.603, 8.729], [0.558, 3.048, 8.751], [3.46, 4.846, 8.749], [6.916, 9.828, 6.466], [5.257, 5.567, 12.807], [6.126, 2.002, 10.345], [0.179, 8.973, 6.32], [4.008, 6.889, 5.483], [3.392, 2.081, 8.771], [5.607, 4.732, 5.853], [0.805, 2.954, 11.919], [7.649, 8.38, 6.658], [3.836, 6.4, 8.626], [9.908, 4.815, 6.348], [5.872, 1.86, 6.204], [9.633, 0.505, 11.453], [5.21, 6.528, 7.776], [1.296, 8.139, 10.342], [6.869, 1.048, 18.209], [7.77, 8.082, 8.269], [8.139, 6.651, 11.939], [9.969, 6.593, 9.501], [9.162, 8.438, 6.021], [3.307, 0.58, 8.149], [8.384, 6.846, 9.089], [8.821, 10.137, 12.543], [0.181, 1.487, 12.186], [0.934, 4.253, 6.242], [-0.002, 4.098, 12.678], [4.21, 3.451, 9.035], [7.233, 0.916, 9.921], [4.036, 2.598, 14.535], [0.988, 9.401, 9.358], [3.25, 1.905, 13.354], [0.987, 2.714, 5.621], [4.395, 3.674, 10.691], [1.383, 4.032, 7.772], [1.86, 5.415, 5.609], [4.829, 0.07, 7.897], [1.033, 3.094, 10.287], [8.623, 1.424, 10.57], [2.594, 0.757, 6.694], [7.766, 3.491, 6.689], [1.793, 2.155, 16.52], [0.278, 0.039, 5.813], [2.464, 6.873, 6.08], [9.772, 6.932, 12.024], [0.528, 1.597, 8.002], [0.421, 6.88, 10.802], [1.073, 1.298, 6.472], [2.078, 8.293, 18.998], [10.017, 7.112, 20.417], [3.549, 5.139, 19.823], [2.266, 8.798, 23.673], [0.796, 8.801, 22.28], [10.008, 10.439, 20.458], [8.766, 8.809, 22.072], [2.268, 1.796, 23.672], [3.727, 8.95, 19.883], [9.268, 6.647, 14.851], [9.725, 5.313, 18.299], [1.12, 10.55, 24.094], [7.655, 10.604, 19.344], [2.267, 5.294, 23.67], [10.184, 3.548, 22.557], [8.072, 2.199, 18.165], [7.521, 5.3, 23.657], [3.565, 7.047, 24.043], [4.93, 7.049, 22.567], [3.989, 1.766, 19.946], [3.564, 10.547, 24.048], [4.112, 5.744, 17.974], [4.988, 9.631, 14.35], [5.482, 1.76, 18.635], [8.767, 1.799, 22.075], [2.298, 2.977, 12.595], [0.799, 5.297, 22.274], [4.928, 10.548, 22.57], [3.176, 6.513, 16.194], [0.468, 10.047, 16.351], [7.114, 4.814, 18.922], [7.559, 6.394, 16.847], [3.513, 8.802, 22.087], [2.836, 6.505, 14.147], [4.503, 6.978, 20.342], [4.694, 3.627, 20.521], [5.235, 7.3, 16.002], [6.042, 8.8, 22.274], [4.931, 3.548, 22.567], [8.624, 5.438, 19.987], [9.659, 3.576, 20.403], [6.044, 1.797, 22.28], [7.506, 7.284, 19.894], [10.186, 7.049, 22.556], [0.643, 7.048, 18.65], [8.817, 7.052, 24.025], [6.374, 10.546, 24.092], [7.519, 8.8, 23.659], [8.77, 5.301, 22.072], [3.642, 6.339, 11.95], [1.12, 3.549, 24.094], [8.816, 10.551, 24.035], [3.516, 1.795, 22.086], [1.109, 6.838, 16.668], [5.009, 9.589, 16.391], [7.798, 8.817, 15.343], [7.522, 1.798, 23.663], [10.182, 10.551, 22.56], [3.564, 3.544, 24.043], [7.001, 7.016, 15.026], [9.282, 1.693, 19.795], [6.044, 5.3, 22.273], [6.375, 3.552, 24.088], [1.123, 7.046, 24.088], [2.955, 3.174, 18.732], [8.815, 3.55, 24.028], [8.724, 8.862, 19.898], [3.516, 5.295, 22.087], [1.744, 0.484, 17.539], [0.798, 1.8, 22.278], [6.376, 7.05, 24.087], [4.863, 10.517, 20.544], [6.731, 9.683, 12.666], [2.422, 0.574, 13.767], [7.832, 5.102, 12.206], [3.69, 0.514, 16.819], [6.143, 3.511, 16.6], [9.614, 8.392, 18.133], [1.651, 5.384, 19.311], [6.58, 0.273, 16.844], [9.92, 3.795, 16.184], [3.862, 8.225, 12.329], [7.283, 7.559, 12.977], [9.889, 8.437, 15.722], [3.045, 8.602, 16.014], [0.566, 5.803, 13.766], [2.827, 9.034, 13.925], [0.997, 3.772, 17.595], [4.968, 8.798, 18.312], [0.794, 8.266, 14.064], [4.089, 2.766, 16.602], [5.986, 6.815, 18.354], [7.922, 4.238, 16.843], [0.347, 1.781, 18.554], [2.654, 0.309, 19.366], [7.041, 4.953, 14.622]]}, "notes_on_the_results": {"known_limit": "Where our DFT code holds a lanthanide's 4f shell in the core, it uses pslibrary's PAW files with an added f projector. That projector was set by agreement with VASP, so a repeat in VASP isn't wholly independent. "}, "run_times": ["melt and quench of 2 cells with the learned potential PET-MAD, 64 runs (168 atoms): 2,068 to 5,717 s each on 4 vCPUs (AMD EPYC, Intel Xeon).", "r²SCAN relaxation in our DFT code, 128 runs (168 atoms): 324 to 1,745 s each on 16 vCPUs (AMD EPYC, Intel Xeon).", "HSE06 single point in our DFT code, 4 runs (168 atoms): 558 to 1,203 s each on 16 vCPUs (AMD EPYC, Intel Xeon)."]}